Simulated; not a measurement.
{"formula": "Pb4FeSb6S14", "space_group": "P2_1/c", "property": "the electronic and static permittivities, Born charges and optical vibrations at Γ", "method": {"name": "the dielectric response, starting from the crystal as relaxed in r²SCAN+rVV10", "program": "our DFT code", "run_in": "r²SCAN+rVV10, with PBEsol+U's ε∞", "by_quantity": ["birefringence: PBEsol+U, on the structure from r²SCAN+rVV10, of the electrons alone, at long wavelengths; in size", "electronic permittivity: PBEsol+U, on the structure from r²SCAN+rVV10", "refractive index: PBEsol+U, on the structure from r²SCAN+rVV10, of the electrons alone, at long wavelengths"], "in_general": "Perturbation theory gives the electronic permittivity and, except in most magnets, the Born charges. Where it can't take the ground state's functional, another stands in. Harmonic vibrations give the ions' part. Against measurements, r²SCAN's electronic permittivity was typically 5% off (HSE06's 2%), at worst 31% high or 66% low, and the top frequency 3%. Across 120 crystals, r²SCAN's static permittivity was typically 4% off below 20, and 21% above. Our DFT code gives the electrons' response and force constants. A repeat uses VASP. Our own scripts take slopes where runs give only forces or Berry phases, impose symmetry and sum rules, find the modes, and apply Gonze and Lee's formulas."}, "caution": "Some of these results are doubtful; see the notes after them.", "structure": {"cell": {"a": 4.045, "b": 19.165, "c": 15.622, "beta": 91.82}, "sites": [["Pb", "4e", 0.0343, 0.1389, 0.1778], ["Pb", "4e", 0.0608, 0.2415, 0.4211], ["Fe", "2a", 0, 0, 0], ["Sb", "4e", 0.3751, 0.6598, 0.8722], ["Sb", "4e", 0.3721, 0.5513, 0.1038], ["Sb", "4e", 0.4003, 0.061, 0.8177], ["S", "4e", 0.0135, 0.6039, 0.5808], ["S", "4e", 0.0267, 0.006, 0.2843], ["S", "4e", 0.0487, 0.1033, 0.5015], ["S", "4e", 0.0886, 0.2026, 0.7212], ["S", "4e", 0.4261, 0.7302, 0.451], ["S", "4e", 0.4477, 0.6601, 0.1855], ["S", "4e", 0.4777, 0.5441, 0.4064]], "relaxed_in": "r²SCAN+rVV10", "starting_structure": "a measured one from the Crystallography Open Database"}, "values": {"electronic_permittivity": "12.79 (in PBEsol+U, on the structure from r²SCAN+rVV10)", "static_permittivity": 45.6, "refractive_index": "3.576 (in PBEsol+U, on the structure from r²SCAN+rVV10)", "birefringence": "0.446 (in PBEsol+U, on the structure from r²SCAN+rVV10)", "lowest_optical_vibration_at_Γ_in_cm⁻¹": "21 (in r²SCAN+rVV10)", "highest_vibration_at_Γ_without_the_longitudinal_shift_in_cm⁻¹": "339 (in r²SCAN+rVV10)", "highest_vibration_at_Γ_with_the_longitudinal_shift_in_cm⁻¹": 342}, "notes_on_the_results": {"notes": ["Our DFT code calculated the vibrations at Γ and the Born charges in r²SCAN+rVV10, from the forces and the Berry phases with atoms moved, for the relaxed crystal, in its magnetic order. Perturbation theory here doesn't take that functional with spin, so the electronic permittivity is PBEsol+U's, on the same structure. HSE06 gave no electronic permittivity. The response to a field didn't converge with the k-points of our usual mesh, and no finer one was run. So PBEsol stood in, with a U of 3.5 eV on Fe. In our tests PBEsol+U's value was 8 to 34% above HSE06's in seven magnets, so it doesn't compare well with another crystal's in HSE06.", "Electronic permittivity ε∞, with the ions held: 11.19 along b, and from 12.80 to 14.37 in the plane of a and c, with a mean of 12.79. Well below the gap and above the vibrations, the mean gives a refractive index of 3.576, and the birefringence is 0.446.", "Born charges in e, as means over directions, with their range over an element's sites: Pb +4.01 to +4.18, Fe +2.61, Sb +4.01 to +4.07, S −3.56 to −2.66.", "Static permittivity, with the ions free and the cell held: 39.2 along b, and from 45.8 to 51.7 in the plane of a and c, with a mean of 45.6. Of the 32.8 that the ions add to the mean, 4.22 comes from the vibration at 143 cm⁻¹ (kinetic energy 78% S and 16% Sb) and 2.77 from that at 33 cm⁻¹ (73% Pb and 14% Sb). The polar vibrations' mean frequency, weighted by what each adds and taken over inverse squares, is 62 cm⁻¹.", "Optical vibrations at Γ, without the longitudinal shift, run from 21 to 339 cm⁻¹, and number 147. The lowest one's kinetic energy is 44% Pb, 34% Sb and 18% S, and the highest one's 80% S and 15% Sb. With the field that a long polar wave brings, the highest frequency in any direction is 342 cm⁻¹.", "A comparison in PBEsol, with a U of 3.5 eV on Fe, without dispersion forces, on the crystal relaxed again, gave no result. The response to a field would need more k-points than we allow for this cell."], "on_the_method": {"caveats": ["Our DFT code calculated the vibrations at Γ and the Born charges in r²SCAN+rVV10, from the forces and the Berry phases with atoms moved, for the relaxed crystal, in its magnetic order. Perturbation theory here doesn't take that functional with spin, so the electronic permittivity is PBEsol+U's, on the same structure. HSE06 gave no electronic permittivity. The response to a field didn't converge with the k-points of our usual mesh, and no finer one was run. So PBEsol stood in, with a U of 3.5 eV on Fe. In our tests PBEsol+U's value was 8 to 34% above HSE06's in seven magnets, so it doesn't compare well with another crystal's in HSE06."]}}, "run_times": {"this_calculation": ["Our DFT code, r²SCAN+rVV10 finite-difference Γ-point phonons with their ground state, with its SCF unconverged (50 atoms, 20 k-points, spin-polarised): 18 min on 16 vCPUs (AMD EPYC).", "Our DFT code, r²SCAN+rVV10 finite-difference Γ-point phonons with their ground state (50 atoms, 20 k-points, spin-polarised): 11 h on 16 vCPUs (AMD EPYC).", "Our DFT code, r²SCAN+rVV10 single point with Berry-phase polarisation, with its SCF unconverged, 60 runs (50 atoms, 54 k-points, spin-polarised): 32 min to 1.7 h each on 16 vCPUs, summing to 59 h.", "Our DFT code, r²SCAN+rVV10 single point with Berry-phase polarisation, 69 runs (50 atoms, 54 k-points, spin-polarised): 26 min to 1.8 h each on 16 vCPUs, summing to 68 h.", "Our DFT code, r²SCAN+rVV10 single point with Berry-phase polarisation, 7 runs (50 atoms, 54 k-points, spin-polarised): 41 to 75 min each on 32 vCPUs, summing to 6.3 h.", "Our DFT code, HSE06 single point (50 atoms, 8 k-points, spin-polarised): 8.8 min on 16 vCPUs (Intel Xeon).", "Our DFT code, HSE06 DFPT permittivity and Born charges with their ground state (50 atoms, 8 k-points, spin-polarised): 18 h on 32 vCPUs (AMD EPYC).", "Our DFT code, PBEsol+U single point, 4 runs (50 atoms, spin-polarised): from 29 s (8 k-points) to 6.7 min (40 k-points) on 16 vCPUs, summing to 11 min.", "Our DFT code, PBEsol+U search for the lowest filling of the orbitals (50 atoms, 4 k-points, spin-polarised, light settings): 43 s on 16 vCPUs (AMD EPYC).", "Our DFT code, PBEsol+U single point with band energies, 4 runs (50 atoms, 40 k-points, spin-polarised): from 98 s (bands at 36 k-points) to 4.0 min (bands at 43 k-points) on 16 vCPUs, summing to 9.4 min.", "Our DFT code, PBEsol+U DFPT permittivity and Born charges with their ground state, 3 runs (50 atoms, spin-polarised): from 29 min (20 k-points, 48-point k-mesh for the field's response in a reduced basis) to 6.1 h (80 k-points) on 32 vCPUs, summing to 8.7 h.", "Our DFT code, PBEsol+U relaxation (50 atoms, 8 k-points, spin-polarised, 10 steps): 1.7 min on 16 vCPUs (AMD EPYC).", "Our DFT code, PBEsol+U DFPT Γ-point phonons, permittivity and Born charges with their ground state (50 atoms, 20 k-points, 48-point k-mesh for the field's response in a reduced basis, spin-polarised): 6.1 h on 32 vCPUs (AMD EPYC).", "Together these used 3479 vCPU-hours."]}}